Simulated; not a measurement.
{"molecule": "RhBr(CO)", "what": "How bromo(carbonyl)rhodium ionises, takes up an electron and breaks into ions, in the gas", "formula": "CBrORh", "ligands": {"CO": "carbonyl"}, "about": "Each species is calculated as one molecule in vacuum, in its lowest form found. Molecules are chosen to fill series, and some have never been made.", "series": ["The ions of MBr(CO), in the gas", "The ions of Rh(CO)X, in the gas", "The ions of RhBr(CO)ₙ, in the gas", "Ions by the loss of Br from MBr(CO), in the gas", "Ions by the loss of X from Rh(CO)X, in the gas", "Ions by the loss of Br from RhBr(CO)ₙ, in the gas", "Ions by the loss of CO from MBr(CO), in the gas", "Ions by the loss of CO from Rh(CO)X, in the gas", "Ions by the loss of CO from RhBr(CO)ₙ, in the gas"], "method": {"program": "PySCF 2.15.1, with density fitting. Our own code converges most of its orbitals, by direct minimisation, moves the atoms, and does some of its sums in a faster order.", "structures": "Relaxed in ωB97X-D3(BJ) and def2-TZVP (def2-SVP on C and H past 12 atoms), with core potentials beyond Kr, and with diffuse s and p functions for an anion. Differences of its forces gave the harmonic vibrations. Hirshfeld's charges and spins rest on spherical, spin-restricted Hartree–Fock atoms in their ground configurations, with fractional fillings.", "search": "A neutral's shapes, conformers and spins were searched with the learned potential OrbMol-v2, and then with DFT. Each ion was relaxed in its likely spins, first in def2-SVP, from the neutral's structure, from forms that the potential proposed and, with up to 8 atoms, from stretched and bent ones. It's the lowest form that any start reached, even if its bonds changed. Other isomers weren't searched for, and may lie lower.", "energies": "Differences of single points on those structures, with all electrons and scalar relativity (X2C), in x2c-TZVPPall with diffuse s, p and d functions (on H, x2c-TZVPall with a diffuse s). Each electronic state is the lowest found in ωB97X-D3(BJ), and the other methods start from it. Open shells are unrestricted, and so is a singlet where that was found to lower it. The main method is ωB97M-V, whose VV10 term is added after convergence, and B2GP-PLYP is a double hybrid. Each species has the spin that is lowest in ωB97M-V, unless all three other functionals put another lower. PBE0, and r²SCAN more so, tend to spread a hole or an extra electron too widely, which makes such ions too stable. An anion counts only if it holds its electron, in ωB97M-V and at its own structure, since the energy of one that doesn't depends on the basis.", "CCSD(T)": "On BHandHLYP's determinant of the same state, in x2c-QZVPPall with diffuse s to f functions (on H, x2c-TZVPPall with diffuse s and p). The empty orbitals are cut to the natural ones with fillings over about 10⁻⁴, and MP2 adds the rest. The valence is correlated, with the outer core of groups 1 to 12 and the filled d shell of groups 13 and 14. It isn't extrapolated to a complete basis.", "shared_terms": "Every method's value includes the same spin–orbit shift, from two-component X2C with Boettger's screening, in a split-valence basis, with 30% exact and 70% non-collinear Slater exchange, whose spin part is scaled where a transition metal's spin would otherwise change. In tests that scaling itself lowered a state by up to 0.14 eV (2% of an ionisation energy), and which states had it isn't recorded. The shift can also miss much of a degenerate level's lowering, which matters most in small radicals of heavy metals. Adiabatic values and thresholds are for 0 K, with the same unscaled zero-point energies. Vertical ones have none. An affinity is positive where the anion lies below the neutral.", "neutrals_whose_search_was_refined_in_PBE0-D3(BJ)_in_dft": ["RhBr", "CO"]}, "checks_against_measurements": ["On 24 measured vertical ionisation energies of transition metals' compounds (d⁰ and d¹⁰ halides and oxides, metallocenes and two carbonyls), ωB97M-V is off by a mean of 0.22 eV (2.3%), which passes the limit of 5% that was set beforehand, as do its trends. It had no case like this one, so this counts as unchecked.", "On 23 measured adiabatic ionisation energies of transition metals' compounds (small oxides, carbonyls, Cp compounds and three monofluorides), ωB97M-V is off by a mean of 0.22 eV (2.9%), which passes the limit of 5% that was set beforehand, as do its trends. It had no case like this one, so this counts as unchecked.", "On 36 measured adiabatic electron affinities of transition metals' compounds (mostly oxides and carbonyls, with only two halides), ωB97M-V is off by a mean of 0.20 eV (9.8%), which passes the limit of 12% that was set beforehand, as do its trends. It had no case like this one, so this counts as unchecked.", "On 14 measured vertical detachment energies (two thirds of them of metal halides' closed-shell anions), ωB97M-V is off by a mean of 0.13 eV (2.7%), but that is too few to judge. It gave no value for 1 more. Its mean signed error is -2.0%, and its largest is 0.22 eV. Its differences between related molecules are 17% off, and 5 of the 5 that are clearly not zero have the right sign. The other methods' mean errors are PBE0-D3(BJ) 11.1% on 14, r²SCAN-D4 15.0% on 14, B2GP-PLYP-D3(BJ) 5.4% on 14, CCSD(T) 1.2% on 14.", "On 16 measured thresholds of dissociative ionisation (of halomethanes, three hydrides and three carbonyls), ωB97M-V is off by a mean of 0.25 eV (2.1%), which passes the limit of 3% that was set beforehand, as do its trends. It had no case like this one, so this counts as unchecked.", "Vertical affinities and the other thresholds have no check of their own."], "check_of_the_search": "120 of these molecules, of up to 25 atoms, were drawn at random and calculated again from other starts, with twice the search. Of 63 main-group ones, 59 kept their ionisation energies and adiabatic affinity within 0.05 eV (about 0.5% of an ionisation energy), and in 1 a value changed by over 0.2 eV or only one search found the ion. Of 57 with a transition metal, 54 kept their ionisation energies and adiabatic affinity within 0.05 eV (about 0.5% of an ionisation energy), and in none a value changed by over 0.2 eV or only one search found the ion.", "check_in_a_second_code": "Psi4 1.11 repeated ωB97M-V's single points for 56 small molecules drawn at random, from its own first guess and with no search for the electronic state. Of 99 adiabatic ionisation energies and affinities, 88 agree within 0.02 eV (about 0.2% of an ionisation energy, or 1% of an affinity), and 9 differ by over 0.1 eV. In 8 of those Psi4's total energies are the higher, as they would be if it stopped in a higher state. The median difference is 0.3 meV. ", "doubts": ["Some of these results are doubtful; see the notes after them."], "ionisation": {"vertical_ionisation_energy": {"eV": {"ωB97M-V": 9.16, "PBE0-D3(BJ)": 9.18, "r²SCAN-D4": 9.2, "B2GP-PLYP-D3(BJ)": 9.23, "CCSD(T)": 9.24}, "agreement": "They agree on its sign, and span 0.08 eV (1% of ωB97M-V's).", "of_which_eV": {"spin–orbit": -0.17}}, "adiabatic_ionisation_energy": {"eV": {"ωB97M-V": 8.93, "PBE0-D3(BJ)": 8.98, "r²SCAN-D4": 8.82, "B2GP-PLYP-D3(BJ)": 9.0, "CCSD(T)": 8.94}, "agreement": "They agree on its sign, and span 0.18 eV (2% of ωB97M-V's).", "of_which_eV": {"zero-point": 0.01, "spin–orbit": 0.01}}, "the_ion's_relaxation_from_the_neutral's_structure_in_ωB97M-V_eV": -0.41, "the_orbital_that_is_emptied_in_ωB97M-V": {"percent_on": {"Br 4p": 81, "Rh 4d": 14}, "rms_radius_Å": 1.8, "without_that_electron_it_is_a": "quartet"}}, "attachment": {"vertical_electron_affinity": {"eV": {"ωB97M-V": 2.64, "PBE0-D3(BJ)": 2.56, "r²SCAN-D4": 2.63, "B2GP-PLYP-D3(BJ)": 2.93, "CCSD(T)": 2.8}, "agreement": "They agree on its sign, and span 0.37 eV (14% of ωB97M-V's).", "of_which_eV": {"spin–orbit": 0.01}}, "adiabatic_electron_affinity": {"eV": {"ωB97M-V": 2.79, "PBE0-D3(BJ)": 2.75, "r²SCAN-D4": 2.85, "B2GP-PLYP-D3(BJ)": 3.14, "CCSD(T)": 3.01}, "agreement": "They agree on its sign, and span 0.39 eV (14% of ωB97M-V's).", "of_which_eV": {"zero-point": 0.0, "spin–orbit": 0.01}}, "anion's_vertical_detachment_energy": {"eV": {"ωB97M-V": 2.99, "PBE0-D3(BJ)": 2.89, "r²SCAN-D4": 2.93, "B2GP-PLYP-D3(BJ)": 3.25, "CCSD(T)": 3.13}, "agreement": "They agree on its sign, and span 0.36 eV (12% of ωB97M-V's).", "of_which_eV": {"spin–orbit": 0.01}}, "the_ion's_relaxation_from_the_neutral's_structure_in_ωB97M-V_eV": -0.15, "the_extra_electron's_orbital_in_the_relaxed_anion_in_ωB97M-V": {"percent_on": {"Rh 4d": 54, "Rh 5s": 37}, "rms_radius_Å": 1.6, "without_that_electron_it_is_a": "triplet"}}, "breaking": {"a_threshold_is": "The least energy that an electron has to bring, for two parts at rest in their lowest forms. An ion can appear later than that, since no barrier or rate of breaking is calculated, and attachment happens only at the molecule's resonances, which aren't calculated either. A negative threshold means that the step gives out energy. To break a bond into neutrals or an ion pair, an electron usually has to excite the molecule first, which can take several eV more than the energy given. Only the breaks that are listed were calculated, and another, such as one within a ligand or the loss of H2 or HX, may need less.", "breaks": [{"parts": [{"species": "Rh(CO)", "name": "carbonylrhodium", "spins": {"Rh(CO)": "doublet", "Rh(CO)⁺": "triplet", "Rh(CO)⁻": "singlet"}, "in_ωB97M-V_eV": {"adiabatic ionisation energy": 7.68, "adiabatic electron affinity": 0.85}}, {"species": "Br", "name": "bromine atom", "spins": {"Br": "doublet", "Br⁺": "triplet", "Br⁻": "singlet"}, "in_ωB97M-V_eV": {"adiabatic ionisation energy": 11.71, "adiabatic electron affinity": 3.23}}], "thresholds": [{"bond dissociation energy at 0 K": "RhBr(CO) → Rh(CO) + Br", "eV": {"ωB97M-V": 2.69, "PBE0-D3(BJ)": 2.9, "r²SCAN-D4": 3.02, "B2GP-PLYP-D3(BJ)": 2.65, "CCSD(T)": 2.76}, "agreement": "They agree on its sign, and span 0.37 eV (14% of ωB97M-V's).", "of_which_eV": {"zero-point": -0.03, "spin–orbit": -0.16}}, {"dissociative ionisation": "e⁻ + RhBr(CO) → Rh(CO)⁺ + Br + 2 e⁻", "eV": {"ωB97M-V": 10.37, "PBE0-D3(BJ)": 10.69, "r²SCAN-D4": 10.97, "B2GP-PLYP-D3(BJ)": 10.63, "CCSD(T)": 10.62}, "agreement": "They agree on its sign, and span 0.60 eV (6% of ωB97M-V's).", "of_which_eV": {"zero-point": -0.03, "spin–orbit": -0.14}, "dissociation_energy_of_RhBr(CO)⁺_into_these_in_ωB97M-V_eV": 1.44}, {"dissociative ionisation": "e⁻ + RhBr(CO) → Rh(CO) + Br⁺ + 2 e⁻", "eV": {"ωB97M-V": 14.4, "PBE0-D3(BJ)": 14.65, "r²SCAN-D4": 14.83, "B2GP-PLYP-D3(BJ)": 14.33, "CCSD(T)": 14.43}, "agreement": "They agree on its sign, and span 0.50 eV (3% of ωB97M-V's).", "of_which_eV": {"zero-point": -0.03, "spin–orbit": -0.21}, "dissociation_energy_of_RhBr(CO)⁺_into_these_in_ωB97M-V_eV": 5.47}, {"dissociative attachment": "e⁻ + RhBr(CO) → Rh(CO)⁻ + Br", "eV": {"ωB97M-V": 1.84, "PBE0-D3(BJ)": 1.72, "r²SCAN-D4": 1.61, "B2GP-PLYP-D3(BJ)": 1.07, "CCSD(T)": 1.3}, "agreement": "They agree on its sign, and span 0.77 eV (42% of ωB97M-V's).", "of_which_eV": {"zero-point": -0.03, "spin–orbit": -0.07}, "dissociation_energy_of_RhBr(CO)⁻_into_these_in_ωB97M-V_eV": 4.63}, {"dissociative attachment": "e⁻ + RhBr(CO) → Rh(CO) + Br⁻", "eV": {"ωB97M-V": -0.54, "PBE0-D3(BJ)": -0.37, "r²SCAN-D4": -0.31, "B2GP-PLYP-D3(BJ)": -0.58, "CCSD(T)": -0.5}, "agreement": "They agree on its sign, and span 0.27 eV (50% of ωB97M-V's).", "of_which_eV": {"zero-point": -0.03, "spin–orbit": 0.0}, "dissociation_energy_of_RhBr(CO)⁻_into_these_in_ωB97M-V_eV": 2.25}, {"ion pair": "e⁻ + RhBr(CO) → Rh(CO)⁺ + Br⁻ + e⁻", "eV": {"ωB97M-V": 7.14, "PBE0-D3(BJ)": 7.43, "r²SCAN-D4": 7.64, "B2GP-PLYP-D3(BJ)": 7.39, "CCSD(T)": 7.36}, "agreement": "They agree on its sign, and span 0.50 eV (7% of ωB97M-V's).", "of_which_eV": {"zero-point": -0.03, "spin–orbit": 0.01}}]}, {"parts": [{"species": "RhBr", "name": "rhodium monobromide", "spins": {"RhBr": "triplet", "RhBr⁺": "quartet", "RhBr⁻": "doublet"}, "in_ωB97M-V_eV": {"adiabatic ionisation energy": 8.78, "adiabatic electron affinity": 1.59}}, {"species": "CO", "name": "carbon monoxide", "spins": {"CO": "singlet", "CO⁺": "doublet"}, "in_ωB97M-V_eV": {"adiabatic ionisation energy": 14.21}, "notes": ["No form of CO⁻ was found that holds its electron and lies less than 1 eV above CO, in ωB97X-D3(BJ) and without zero-point energy."]}], "thresholds": [{"bond dissociation energy at 0 K": "RhBr(CO) → RhBr + CO", "eV": {"ωB97M-V": 1.63, "PBE0-D3(BJ)": 2.0, "r²SCAN-D4": 2.28, "B2GP-PLYP-D3(BJ)": 1.94, "CCSD(T)": 1.87}, "agreement": "They agree on its sign, and span 0.65 eV (40% of ωB97M-V's).", "of_which_eV": {"zero-point": -0.08, "spin–orbit": 0.0}}, {"dissociative ionisation": "e⁻ + RhBr(CO) → RhBr⁺ + CO + 2 e⁻", "eV": {"ωB97M-V": 10.41, "PBE0-D3(BJ)": 10.65, "r²SCAN-D4": 10.83, "B2GP-PLYP-D3(BJ)": 10.67, "CCSD(T)": 10.59}, "agreement": "They agree on its sign, and span 0.42 eV (4% of ωB97M-V's).", "of_which_eV": {"zero-point": -0.08, "spin–orbit": -0.16}, "dissociation_energy_of_RhBr(CO)⁺_into_these_in_ωB97M-V_eV": 1.48}, {"dissociative ionisation": "e⁻ + RhBr(CO) → RhBr + CO⁺ + 2 e⁻", "eV": {"ωB97M-V": 15.85, "PBE0-D3(BJ)": 15.97, "r²SCAN-D4": 16.12, "B2GP-PLYP-D3(BJ)": 15.96, "CCSD(T)": 15.87}, "agreement": "They agree on its sign, and span 0.27 eV (2% of ωB97M-V's).", "of_which_eV": {"zero-point": -0.07, "spin–orbit": 0.0}, "dissociation_energy_of_RhBr(CO)⁺_into_these_in_ωB97M-V_eV": 6.91}, {"dissociative attachment": "e⁻ + RhBr(CO) → RhBr⁻ + CO", "eV": {"ωB97M-V": 0.04, "PBE0-D3(BJ)": 0.45, "r²SCAN-D4": 0.61, "B2GP-PLYP-D3(BJ)": 0.27, "CCSD(T)": 0.23}, "agreement": "They leave its sign open, as one is within 0.05 eV of zero, and span 0.57 eV.", "of_which_eV": {"zero-point": -0.08, "spin–orbit": -0.07}, "dissociation_energy_of_RhBr(CO)⁻_into_these_in_ωB97M-V_eV": 2.84}, {"ion pair": "e⁻ + RhBr(CO) → RhBr⁻ + CO⁺ + e⁻", "eV": {"ωB97M-V": 14.26, "PBE0-D3(BJ)": 14.43, "r²SCAN-D4": 14.44, "B2GP-PLYP-D3(BJ)": 14.29, "CCSD(T)": 14.23}, "agreement": "They agree on its sign, and span 0.21 eV (1% of ωB97M-V's).", "of_which_eV": {"zero-point": -0.08, "spin–orbit": -0.07}}]}], "notes": ["In ωB97M-V the lowest dissociative ionisation here is e⁻ + RhBr(CO) → Rh(CO)⁺ + Br + 2 e⁻, at 10.37 eV. Another is lower in PBE0-D3(BJ), r²SCAN-D4 and CCSD(T).", "In ωB97M-V the lowest dissociative attachment here is e⁻ + RhBr(CO) → Rh(CO) + Br⁻, at -0.54 eV. It's the lowest in the other methods too."]}, "structures": [{"species": "RhBr(CO)", "spin": "triplet", "⟨S²⟩_in_ωB97M-V": 2.01, "spins_relaxed": ["singlet", "triplet"], "electronic_energies_of_other_low_spins_over_this_one_eV": {"singlet": {"ωB97M-V": 0.16, "PBE0-D3(BJ)": 0.2, "r²SCAN-D4": 0.24, "B2GP-PLYP-D3(BJ)": 0.24, "note": "This is a mixture of spins (⟨S²⟩ is 0.77 in ωB97M-V), so the pure singlet's gap may differ much."}}, "starts_relaxed": {"by the learned potential": 66, "by DFT": 11}, "in_ωB97X-D3(BJ)": {"parts": [{"part": "Rh", "count": 1, "Hirshfeld_charge_e": 0.4, "Hirshfeld_spin": 1.94}, {"part": "Br", "count": 1, "distances_Å": {"Rh–Br": 2.41}, "Hirshfeld_charge_e": -0.38, "Hirshfeld_spin": 0.04}, {"part": "CO", "count": 1, "distances_Å": {"Rh–C": 1.926}, "Hirshfeld_charge_e": -0.02, "Hirshfeld_spin": 0.02}], "angles_degrees": {"Br–Rh–C": [180]}, "zero_point_energy_eV": 0.233, "harmonic_wavenumbers_cm⁻¹": "54 54 257 382 383 431 2194", "atoms_Å": "Rh 0.000 0.000 0.000; Br -1.502 -1.757 -0.681; C 1.204 1.402 0.544; O 1.913 2.223 0.868"}}, {"species": "RhBr(CO)⁺", "spin": "doublet", "⟨S²⟩_in_ωB97M-V": 0.76, "spins_relaxed": ["doublet", "quartet"], "electronic_energies_of_other_low_spins_over_this_one_eV": {"quartet": {"ωB97M-V": 0.29, "PBE0-D3(BJ)": 0.3, "r²SCAN-D4": 0.52, "B2GP-PLYP-D3(BJ)": 0.34}}, "starts_relaxed": {"by the learned potential": 32, "by DFT": 11}, "in_ωB97X-D3(BJ)": {"parts": [{"part": "Rh", "count": 1, "Hirshfeld_charge_e": 0.74, "Hirshfeld_spin": 1.02}, {"part": "Br", "count": 1, "distances_Å": {"Rh–Br": 2.309}, "Hirshfeld_charge_e": 0.04, "Hirshfeld_spin": -0.04}, {"part": "CO", "count": 1, "distances_Å": {"Rh–C": 1.879}, "Hirshfeld_charge_e": 0.22, "Hirshfeld_spin": 0.02}], "angles_degrees": {"Br–Rh–C": [88]}, "zero_point_energy_eV": 0.243, "harmonic_wavenumbers_cm⁻¹": "88 314 369 400 446 2309", "atoms_Å": "Rh 0.000 0.000 0.000; Br 1.369 -0.434 1.809; C 0.960 1.595 -0.257; O 1.544 2.539 -0.391"}}, {"species": "RhBr(CO)⁻", "spin": "doublet", "⟨S²⟩_in_ωB97M-V": 0.76, "spins_relaxed": ["doublet", "quartet"], "starts_relaxed": {"by the learned potential": 18, "by DFT": 6}, "in_ωB97X-D3(BJ)": {"parts": [{"part": "Rh", "count": 1, "Hirshfeld_charge_e": -0.11, "Hirshfeld_spin": 1.05}, {"part": "Br", "count": 1, "distances_Å": {"Rh–Br": 2.485}, "Hirshfeld_charge_e": -0.54, "Hirshfeld_spin": 0.01}, {"part": "CO", "count": 1, "distances_Å": {"Rh–C": 1.81}, "Hirshfeld_charge_e": -0.35, "Hirshfeld_spin": -0.06}], "angles_degrees": {"Br–Rh–C": [180]}, "zero_point_energy_eV": 0.234, "harmonic_wavenumbers_cm⁻¹": "62 63 209 433 433 554 2014", "atoms_Å": "Rh 0.000 0.000 0.000; Br -1.553 -1.810 -0.694; C 1.131 1.320 0.505; O 1.856 2.167 0.829"}}], "notes_on_the_results": {"doubts": ["ωB97M-V is 0.54 eV from CCSD(T) for e⁻ + RhBr(CO) → Rh(CO)⁻ + Br, so the main value is unsure.", "In r²SCAN-D4, RhBr(CO)⁺ slid away from the electronic state that it started in.", "In the reference determinant of CCSD(T), RhBr⁻ is a mixture of spins (⟨S²⟩ is 1.49, against 0.75 for a pure doublet), which makes CCSD(T) less sure."]}, "run_times": ["search over shapes, conformers and spins, with the learned potential OrbMol-v2, 2 runs (3 to 4 atoms): 13 to 25 s each on 4 vCPUs (AMD EPYC).", "ωB97X-D3(BJ) relaxations of a neutral species, with its vibrations, and its single points in four functionals and with spin–orbit coupling, and its ions at that structure, its Hartree–Fock orbitals and its dipole in small fields, in PySCF, 5 runs (1 to 4 atoms): 18 to 980 s each on 4 vCPUs (AMD EPYC).", "CCSD(T) in a quadruple-zeta basis, in PySCF, 6 runs (4 atoms): 335 to 688 s each on 16 vCPUs (AMD EPYC, Intel Xeon).", "search over the ions' shapes, conformers and spins, with the learned potential OrbMol-v2, 2 runs (3 to 4 atoms): 18 to 22 s each on 4 vCPUs (AMD EPYC).", "ωB97X-D3(BJ) relaxations of a cation, with its vibrations, and its single points in four functionals and with spin–orbit coupling, in PySCF, 5 runs (1 to 4 atoms): 17 to 1,062 s each on 4 vCPUs (AMD EPYC).", "ωB97X-D3(BJ) relaxations of an anion, with its vibrations, and its single points in four functionals and with spin–orbit coupling, in PySCF, 4 runs (1 to 4 atoms): 22 to 771 s each on 4 vCPUs (AMD EPYC, Intel Xeon).", "CCSD(T) in a quadruple-zeta basis, in PySCF, 9 runs (2 to 3 atoms): 57 to 366 s each on 8 vCPUs (AMD EPYC, Intel Xeon).", "CCSD(T) in a quadruple-zeta basis, in PySCF, 5 runs (1 to 2 atoms): 7 to 16 s each on 4 vCPUs (AMD EPYC).", "ωB97X-D3(BJ) relaxations of an anion, in PySCF (2 atoms): 14 s on 4 vCPUs (AMD EPYC)."]}